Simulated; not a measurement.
{"formula": "Cs4PbBr6", "space_group": "R-3c", "property": "band gap", "method": {"name": "HSE06, without phonons or spin–orbit coupling, but for the values that name the coupling", "program": "dft", "known_error": "In our tests on ten halides of Tl or Pb, HSE06 without spin–orbit coupling missed the measured gap by 0.3 eV on average, either way."}, "notes": ["The change that spin–orbit coupling makes to the gap is from HSE06 made self-consistent with it.", "In our tests on five halides of Tl or Pb, HSE06's gap with the coupling was 0.4 to 1.0 eV narrower than the measured one.", "Coordinates of k are in the reciprocal axes of the conventional cell."], "values": {"band_gap_eV": 4.72, "gap_type": "direct", "valence_top_at": "Γ", "conduction_bottom_at": "Γ", "least_direct_gap_eV": 4.72, "band_gap_with_spin_orbit_eV": 3.95, "least_direct_gap_with_spin_orbit_eV": 3.95}, "measured": ["The measured optical gap is 3.94 eV, the peak of the lowest exciton, at room temperature, by optical absorption, on a single crystal, taken here to be of the form with space group R-3c (Drushliak, thesis, 2025).", "A measured optical gap includes the effect of vibrations, which usually narrow it, by as much as 1 eV in the widest gaps. The exciton's binding lowers it too, and only some calculations include that. It can lie above a calculated one where the gap is indirect or forbidden, or where it is read from a Tauc plot, which depends on the kind of transition that is assumed.", "Measured: optical gap 3.6 eV (powder, 295 K, diffuse reflectance).", "Measured: optical gap 3.9 eV (Pb2+ A-band transition energy)."], "structure": {"cell": {"a": 13.6, "c": 17.239}, "sites": [["Cs", "6a", 0, 0, 0.25], ["Cs", "18e", 0.377, 0, 0.25], ["Pb", "6b", 0, 0, 0], ["Br", "36f", 0.0297, 0.1948, 0.3979]], "relaxed_in": "r²SCAN+rVV10", "starting_structure": "a measured one from the Crystallography Open Database"}, "ground_state": {"method": "r²SCAN+rVV10", "program": "dft", "energy_above_hull_meV_per_atom": 0, "band_gap_eV": 4.2, "band_gap_with_spin_orbit_eV": 3.46, "magnetic_order": "none"}, "notes_on_the_results": {"notes": ["The valence bands are as high at the zone-boundary point k = (0, 0, 1.5), to within 0.01 eV."]}, "run_times": {"this_property": ["HSE06 single point (22 atoms, 2×2×2 k-mesh): 73 s on 32 vCPUs (AMD EPYC).", "HSE06 single point with band energies (22 atoms, 4 k-points, bands at 3 k-points): 3.1 min on 16 vCPUs (AMD EPYC).", "HSE06+SOC single point with band energies (22 atoms, 4 k-points, bands at 3 k-points): 6.7 min on 32 vCPUs (AMD EPYC).", "Together these used 5.1 vCPU-hours."]}}